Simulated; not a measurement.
{"material": "amorphous Ge₅₀Te₅₀", "family": "infrared chalcogenide glasses", "design": {"base": "Te", "second": "Ge", "second_percent": 50, "third": null, "third_percent": 0, "fourth": null, "fourth_percent": 0}, "nominal_atomic_percent": {"Ge": 50.0, "Te": 50.0}, "method": "A learned potential (a NEP) cooled 6 melts of about 100 atoms (starting temperature 1200 K) at 0.7 to 2.1 K/ps, under 0.3 GPa, and another, PET-MAD, annealed them. r²SCAN+rVV10 then relaxed each glass's atoms and volume at 0 K. The melts were cooled under a load, which was chosen to bring six trial glasses near their measured densities. So fast a quench leaves more disorder than a real glass has, and the composition may really crystallise or unmix. The cells were relaxed in r²SCAN+rVV10 at one k-point, without spin, first by VASP and then more tightly by our DFT code, which moved a cell's atoms by up to 0.76 Å. The density, the neighbours, the spectrum and HSE06's levels are our DFT code's, of the cells as it left them. The moduli, the formation energy and any dielectric constant are VASP's, of the cells as VASP had left them. A cell counts as relaxed if no force is over 0.15 eV/Å. A learned potential proposes how the ions follow a strain or a field, and directions in which it slides are pinned. That can leave one cell's modulus a fifth too high. The moduli are Voigt's averages, an upper bound. Neighbours are counted within 0.4 Å of the sum of their covalent radii but not across four-membered rings, and their means are over the atoms. The mean bond length averages each kind of bond's median. The formation energy is from the elements' crystals and molecules, whose runs had their own cutoff and k-meshes, with no correction. The electrons' responses are plain r²SCAN's. The spectrum is our DFT code's, of independent electrons on a 2×2×2 mesh, with the empty bands raised by HSE06's shift. Tauc's line is fitted where α is 100,000 to 400,000 per cm. The index is at 1550 nm, from that spectrum alone. The index leaves out the defects' absorption, below the Tauc gap or under 0.25 eV in r²SCAN. A nearly gapless cell's index can be a fifth from the others'. The gap between a cell's HSE06 levels is left out where its gap at Γ in r²SCAN+rVV10 is under 0.25 eV, as such a cell may have a lower state with spin. In plain r²SCAN the mean gap of the cells whose HSE06 gaps are given is 0.41 eV at Γ, but 0.15 eV on the spectrum's mesh, so a gap at Γ can overstate a cell's band gap.", "check_against_measurements": {"summary": "Against measurements on chalcogenide films and glasses, this method's mean error, and its root-mean-square error in a change, were: density 3% low and 4% (32 cases, and 1 with no value); Young's modulus 14% low and 20% (32 cases); index 7% high and 11% (18 cases); dielectric constant κ 4% high and 24% (8 cases, and 2 with no value); Tauc gap 22% low and 29% (27 cases). Over amorphous materials of all sorts, they were 1% high and 2% for 50 bond lengths, and 1% high and 13% for 53 coordination numbers. Between like materials the Tauc gap did no better than predicting no change. There were too few cases to judge dielectric constant κ. No formation energy or thermal conductivity was compared. The check didn't have our DFT code's relaxation, spectra and levels, so the errors with those are untested.", "properties": {"density": {"bar": "met", "least_change_taken_as_resolved": "10%"}, "Young's modulus": {"bar": "missed, with an error in a change of 20%, against a bar of 13% and 44% for predicting no change", "least_change_taken_as_resolved": "22%"}, "refractive index": {"bar": "missed, with an error in a change of 11%, against a bar of 3.5% and 22% for predicting no change", "least_change_taken_as_resolved": "13%"}, "mean bond length": {"bar": "missed, with an error in a change of 2.7% among films, against a bar of 2% and 22% for predicting no change", "least_change_taken_as_resolved": "4%"}, "mean coordination number": {"bar": "missed, with an error in a change of 13% (15% among films), against a bar of 10% and 69% for predicting no change", "least_change_taken_as_resolved": "17%"}}, "failed": {"Tauc gap, between like materials": "an error in a change of 29%, against a bar of 9% and 24% for predicting no change"}}, "density_g_per_cm3": {"mean": 5.552, "standard_error": 0.037, "cells": 6}, "youngs_modulus_gpa": null, "refractive_index": {"mean": 4.722, "standard_error": 0.056, "cells": 6}, "tauc_gap_ev": {"mean": 0.384, "standard_error": 0.049, "cells": 6}, "mean_coordination": {"mean": 3.04, "standard_error": 0.019, "cells": 6}, "mean_bond_length_angstrom": {"mean": 2.695, "standard_error": 0.007, "cells": 6}, "formation_energy_ev_per_atom": {"mean": 0.066, "standard_error": 0.001, "cells": 6}, "reuss_lower_bound_on_youngs_modulus_gpa": null, "neighbours": {"Ge": {"Ge": {"number": 1.0, "median_distance_angstrom": 2.555}, "Te": {"number": 2.54, "median_distance_angstrom": 2.722}}, "Te": {"Ge": {"number": 2.54, "median_distance_angstrom": 2.722}}}, "spectrum": {"note": "Near and below the gap it includes the defect states that so fast a quench leaves. There one cell's transition can dominate, and so coarse a mesh can exaggerate it. Points that those lowest transitions dominate are left out.", "photon_energy_ev": [0.9, 1.4, 1.9, 2.4, 2.9, 3.4], "epsilon_2": [9.5, 12.039, 15.005, 17.439, 18.427, 18.041]}, "each_cells_hse06_gap_between_levels_at_gamma_ev": [0.836, null, 0.591, 0.496, 0.573, 0.415], "hse06_shift_of_the_spectrum_ev": 0.245, "each_cells_refractive_index": [4.738, 4.538, 4.952, 4.603, 4.852, 4.705], "static_dielectric_constant": null, "notes_on_the_results": {"why_null": "Values of youngs_modulus_gpa and reuss_lower_bound_on_youngs_modulus_gpa that aren't known to be sound are left out.", "remarks": ["1 of the 6 melts showed Bragg peaks at first, and ended amorphous only when cooled again, faster.", "Cell 2 gave no response to a field. As VASP had left it, its gap in r²SCAN is under 0.25 eV on the spectrum's finer mesh, which is too narrow for a finite field, and its response is left out.", "Cell 3 gave no response to a field. As VASP had left it, its gap in r²SCAN is under 0.25 eV, which is too narrow for a finite field.", "Cell 4 gave no response to a field. As VASP had left it, its gap in r²SCAN is under 0.25 eV, which is too narrow for a finite field.", "HSE06's highest filled and lowest empty levels at Γ may be a defect's.", "HSE06's shift is how much further apart it puts the six levels on each side of the gap, on average, than r²SCAN does.", "Tauc's line is fitted to the cells' mean r²SCAN spectrum of independent electrons, raised by HSE06's shift, where α is 100,000 to 400,000 cm⁻¹.", "The cells that have a spectrum have a mean density of 5.552 g/cm³.", "These cells' mean spectrum absorbs at the index's wavelength (α is about 80,000 cm⁻¹), so that figure is the real part."]}, "run_times": ["melt and quench on a learned NEP in LAMMPS, and an anneal on PET-MAD-S 1.6, 6 runs (100 atoms): 728 to 1,445 s each on 4 vCPUs (AMD EPYC, Intel Xeon).", "r²SCAN+rVV10 relaxation in our DFT code, 6 runs (100 atoms): 80 to 363 s each on 8 vCPUs (Intel Xeon).", "r²SCAN optical spectrum and HSE06 levels in our DFT code, 6 runs (100 atoms): 109 to 497 s each on 16 vCPUs (AMD EPYC, Intel Xeon)."]}